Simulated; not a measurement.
{"formula": "Cd5Te4Se", "space_group": "P3m1", "property": "refractive index and optical absorption", "method": {"name": "r²SCAN+rVV10 by independent particles, moved to HSE06's gap, without excitons, local fields, phonons or spin–orbit coupling", "program": "dft", "known_error": "In our tests on 54 crystals with direct gaps over 1.2 eV, it missed the refractive index measured below the gap by 3% on average, while Abbe numbers were about a quarter too high, and absorption near the edge was often only half the measured."}, "notes": ["If p, d or f levels of Te form a band edge, spin–orbit coupling mixes them, which can shrink the spread between polarisations.", "The onsets share the error of HSE06's gap. In our tests on 150 semiconductors to which it gave 1 to 4 eV, HSE06 missed the measured gap by 0.3 eV on average, and was up to about 1 eV too narrow in ionic ones.", "The remaining notes are on the crystal's structure and ground state.", "Without spin–orbit coupling, a narrow gap in r²SCAN+rVV10 of a compound of Sb, Te, Hg or Tl can be too wide as well as too narrow.", "With spin–orbit coupling a gap in r²SCAN+rVV10 is usually too narrow, so it needn't be nearer the real one than the gap without."], "caution": "Some of these results are doubtful; see the notes after them.", "values": {"refractive_index_at_long_wavelengths": 2.63, "electronic_permittivity": 6.94, "refractive_index_at_589_nm": 2.89, "refractive_index_at_589_nm_by_polarisation": {"across c": 2.89, "along c": 2.88}, "birefringence_at_long_wavelengths": 0.032, "birefringence_at_589_nm": 0.012, "abbe_number": null, "onset_of_direct_absorption_at_1_per_μm_eV": 1.38, "onset_above_band_gap_eV": 0.21, "onset_of_direct_absorption_at_10_per_μm_eV": 2.96, "direct_absorption_at_589_nm_per_μm": 3.8, "efficiency_of_an_ideal_solar_cell_0.5_μm_thick_by_direct_absorption_percent": 27.5}, "structure": {"cell": {"a": 4.546, "c": 37.244}, "sites": [["Cd", "1a", 0, 0, 0], ["Cd", "1a", 0, 0, 0.1928], ["Cd", "1a", 0, 0, 0.3853], ["Cd", "1a", 0, 0, 0.5902], ["Cd", "1a", 0, 0, 0.795], ["Cd", "1b", "1/3", "2/3", 0.0901], ["Cd", "1b", "1/3", "2/3", 0.2829], ["Cd", "1b", "1/3", "2/3", 0.4877], ["Cd", "1b", "1/3", "2/3", 0.6926], ["Cd", "1b", "1/3", "2/3", 0.8973], ["Te", "1a", 0, 0, 0.1167], ["Te", "1a", 0, 0, 0.3096], ["Te", "1a", 0, 0, 0.5144], ["Te", "1a", 0, 0, 0.7192], ["Te", "1a", 0, 0, 0.9239], ["Te", "1b", "1/3", "2/3", 0.412], ["Te", "1b", "1/3", "2/3", 0.6168], ["Te", "1b", "1/3", "2/3", 0.8216], ["Se", "1b", "1/3", "2/3", 0.019], ["Se", "1b", "1/3", "2/3", 0.2118]], "relaxed_in": "r²SCAN+rVV10", "starting_structure": "a calculated one from the Alexandria database"}, "ground_state": {"method": "r²SCAN+rVV10", "program": "dft", "energy_above_hull_meV_per_atom": 14, "magnetic_order": "none"}, "notes_on_the_results": {"notes": ["Every transition is moved up by 0.39 eV, which makes the least direct gap 1.17 eV, as in HSE06. That is also its band gap.", "The transition across r²SCAN+rVV10's least direct gap, at Γ, is allowed: its Kane energy 2|p|²/m is 2.07 eV, as a mean over polarisations (3.1 across c and 0.00 along c). That is summed over the 2 transitions within about 0.03 eV of the lowest.", "Some polarisation reaches 1 per μm at 1.29 eV, and at 1.43 eV all of them do, a spread of 0.14 eV. By axis, it is first reached at 1.29 eV across c and 1.43 eV along c.", "Up to 8 eV, the mean ε₂, smoothed, has peaks of 12 at 4.5 eV and 10 at 6.1 eV.", "Light of 589 nm lies above the direct gap, so the index there is the real part of a complex one, which we haven't tested and which can change fast with the wavelength. The mean index rises by 0.1713 from 656 to 486 nm, for an Abbe number of 11.0, which doesn't count, since the crystal absorbs at or near those wavelengths.", "Sunlight (AM1.5G) offers 41.6 mA/cm² above the band gap of 1.17 eV, of which a film 500 nm thick on a mirror, with no reflection at its front, absorbs 34.4. With only the radiative loss of a perfect absorber with that gap, a film's efficiency would be 27.5%.", "Spin–orbit coupling, which is left out, narrows the least direct gap by 0.30 eV, and may move the onsets by as much. The absorption at 589 nm could then be much stronger.", "The remaining notes are on the crystal's structure and ground state.", "The ground state's band edges weren't searched for again with spin–orbit coupling, so its gap with that may be too wide."]}, "run_times": {"this_property": ["HSE06 single point with band energies (20 atoms, 36 k-points, bands at 1 k-point): 1.7 min on 32 vCPUs (AMD EPYC).", "r²SCAN+rVV10 single point with independent-particle optics, 2 runs (20 atoms, 64 k-points): 40 s (1 k-point for the optics, 33 empty bands) and 17 min (115 empty bands) on 16 vCPUs (AMD EPYC).", "Together these used 5.6 vCPU-hours."]}}